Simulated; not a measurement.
{"step": "SiBr2N(CH3)2* → N(CH3)2* + SiBr2*", "face": "ScSi(010)", "about": "Part of a network of reactions for the thermal atomic layer deposition of ScSi on itself. The slab was cut from the crystal at rev-vdW-DF2's lattice (a = 3.975, b = 9.870, c = 3.658 Å), and is 7.6 Å thick, with its lowest 50% of atoms held and Sc and Si outermost. In rev-vdW-DF2 it had the lowest surface energy of 26 endings of 9 low-index faces that aren't polar, each in its smallest cell, at chemical potentials midway between those of the film's equilibria with its two neighbouring solids. In rev-vdW-DF2's tests of this slab with Cl, CO and an adatom, a finer k-mesh than the energies' moved an energy of adsorption by up to 0.01 eV (0.6%), a wider cell (where the site was the same) by 0.007 eV (0.3%), and more held layers by 0.02 eV (1.1%), where the percentages are of those energies' mean size. Its low work function can bring the program's warning of density in the vacuum, but 7.5 Å more vacuum moved the energies of HN(CH₃)₂, CH₃ and Br by at most 0.001 eV (0.1% of their binding).", "method": "Plane-wave PAW DFT in our DFT code. rev-vdW-DF2 made the structures and vibrations, from starts that learned potentials proposed, and r²SCAN+rVV10, optB88-vdW and RPBE are single points on those structures. optB88-vdW is close kin to rev-vdW-DF2, so their agreement shows little, and RPBE has no dispersion, so it binds large fragments too weakly. A star marks what is adsorbed. Each fragment is alone in its cell on a clean face, where a film that grows is crowded and rough. Energies are electronic, with no zero-point energy unless they say so. The slab is Sc32Si32, with its lowest 32 atoms held, in a cell of 1.16 nm² by 25 Å, with a dipole correction. Its k-mesh is 2×2 shifted for structures and 3×3 for energies, which are extrapolated from a Gaussian smearing of 0.2 eV. Each energy had a search for lower electronic states. rev-vdW-DF2's also tested for a magnet, and the other methods have spin only where it found one. Wavenumbers are with the slab held still, so by the reduced mass the stretch of a bond to one of its atoms is too low, by up to about half where that atom is much the lighter. Reactants and products are each at their lowest found, and apart, from runs that aren't among those timed here. Atoms count as bonded within 1.22 times the sum of their covalent radii plus 0.1 Å, and hollows of different stacking aren't told apart.", "search": "The learned potential PET-MAD began 36 scans and 80 guesses with the bonds half made, and refined the lowest. Another learned potential climbed from 32 copies of the lowest tops. DFT tried 2 of the lowest paths, and a lower one may exist. Moves between sites and conformers are taken to be faster than the step. One calculator jumped between all these structures, which is the likely cause of any warning on its trajectory's energy.", "known_errors": ["Against 15 barriers of small molecules on Ru, Rh, Ir and NiAl, derived from measurements (three are those of functionals that match molecular beams, one of them RPBE), the mean absolute error was 0.41 eV (46% of the mean size) in rev-vdW-DF2, 0.50 (55%) in r²SCAN+rVV10, 0.35 (39%) in optB88-vdW and 0.16 (18%) in RPBE. On average rev-vdW-DF2 put the 7 from the gas 0.56 eV (77%) too low, the 5 splittings on the surface 0.29 eV (31%) too low and the 3 recombinations 0.28 eV (22%) too high. In rev-vdW-DF2, 29 differences between them of over 0.2 eV (0.87 on average) were 58% off, and 86% had the right sign. So rev-vdW-DF2 missed our pass mark (0.2 eV and 25%, with differences under 50% off and 85% right in sign). RPBE met it. Trends between faces are barely tested. No measured case had a halogen, a precursor or a large ligand, or was on Mo or a silicide.", "A random 162 steps were searched again on PET-MAD alone, about three times as hard and from another seed. In rev-vdW-DF2 its top was over 0.1 eV lower (about 14% of a typical barrier) in 24, and that much higher in 11. Only 10 of the lower ones were converged saddles that lead to the products, and those were at most 0.5 eV lower.", "As a test of the program alone, VASP made r²SCAN+rVV10 single points on the same structures for 1099 steps of smaller fragments without spin. Its barriers differed from our DFT code's by a mean 0.004 eV (0.6% of their mean size), and by at most 0.03."], "outcome": "On the lowest proposed path DFT couldn't converge this step's saddle, so the barrier is only an estimate, which may be too high or too low. The top is no stationary point: DFT relaxed it with its reacting coordinates held where PET-MAD's path was highest, and with springs on any other bond within the adsorbate that was about to part. ", "reaction_energy_eV": {"rev-vdW-DF2": -0.62, "r²SCAN+rVV10": -0.58, "optB88-vdW": -0.56, "RPBE": -0.75, "range": "0.19 eV, 30% of their mean size (0.06 eV without RPBE)", "signs": "agree"}, "in_rev-vdW-DF2": {"apart": {"SiBr2N(CH3)2*": "N to 1 Sc; Br to 1 Sc (×2)", "SiBr2*": "Br to 2 Sc (×2); Si to 4 Sc and 1 Si", "N(CH3)2*": "N to 2 Sc"}, "at_the_top": {"bonds_to_the_slab_Å": {"N5–Sc(s)": [2.28], "Br11–Sc(s)": [2.79], "Br12–Sc(s)": [2.94, 3.18]}, "own_bonds_Å": {"C1–N5": 1.48, "N5–C6": 1.47, "Si10–Br11": 2.4, "Si10–Br12": 2.49}, "bader_charge_e": -0.93, "bader_charges_e": {"C1": 0.28, "N5": -1.12, "C6": 0.3, "Si10": 1.0, "Br11": -0.66, "Br12": -0.66}, "work_function_eV": {"clean": 2.93, "with_it": 3.08}, "d_band_centre_of_the_bonded_atoms_when_clean_eV": 1.38, "largest_move_of_a_slab_atom_Å": 0.2, "wavenumbers_cm-1": "91i 31 36 46 77 86 90 97 131 170 176 184 218 259 279 311 344 450 876 1013 1061 1100 1110 1190 1375 1397 1410 1428 1431 1445 2831 2841 2867 2894 2996 2998"}}, "notes": ["Past the top further bonds part, to give N(CH3)2* + 2 Br* + Si*, so the path doesn't end at the equation's products, and any backward rate follows only from detailed balance."], "run_times": ["a search for a fragment's poses with the learned potential PET-MAD (76 atoms): 1,372 s on 16 vCPUs (Intel Xeon).", "a search for a step's saddles with the learned potential PET-MAD (76 atoms): 3,530 s on 16 vCPUs (AMD EPYC).", "rev-vdW-DF2 search for a saddle and its ends in our DFT code, with the learned potential PET-MAD choosing the steps (76 atoms): 3,399 s on 16 vCPUs (AMD EPYC).", "rev-vdW-DF2 relaxation of a slab in our DFT code (64 atoms): 66 s on 16 vCPUs (Intel Xeon).", "rev-vdW-DF2 single point on a slab in our DFT code, with a search for lower electronic states, 3 runs (64 to 76 atoms): 26 to 568 s each on 16 vCPUs (AMD EPYC, Intel Xeon).", "r²SCAN+rVV10 single point on a slab in our DFT code, with a search for lower electronic states, 2 runs (64 to 76 atoms): 99 to 383 s each on 16 vCPUs (AMD EPYC, Intel Xeon).", "optB88-vdW single point on a slab in our DFT code, with a search for lower electronic states, 2 runs (64 to 76 atoms): 34 to 75 s each on 16 vCPUs (AMD EPYC, Intel Xeon).", "RPBE single point on a slab in our DFT code, with a search for lower electronic states, 2 runs (64 to 76 atoms): 48 to 74 s each on 16 vCPUs (Intel Xeon).", "searches for saddles and their ends with a learned potential, and not DFT (76 atoms): 25 s on one shared H100.", "rev-vdW-DF2 force constants of an adsorbate by finite differences in our DFT code, 2 runs (76 atoms): 486 to 500 s each on 16 vCPUs (AMD EPYC)."]}